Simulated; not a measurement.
{"formula": "KAgHfTe2Se", "space_group": "P2_1/m", "property": "point defect", "of": {"defect": "interstitial H"}, "method": {"name": "HSE06 supercell at one k-point, with the atoms held where r²SCAN+rVV10 left them after a search in PBEsol, and corrected for its size", "program": "VASP 6.6.1, with our DFT code for the band gap and the permittivities, and pydefect 0.10.1 for the correction", "known_error": "Hydrogen's levels were 0.09 eV from measured ones on average in eight semiconductors."}, "notes": ["Charges from +1 to −1 were calculated, in a supercell of 48 atoms whose images lie 10.9 Å apart. There, at one mean-value k-point, away from Γ, VASP relaxed eleven defect structures with PBEsol, and then, with r²SCAN+rVV10, the best at each charge that the defect held. A relaxation stops, often at its first step in the second functional, once it is predicted to gain under 4 meV more in the first or 8 meV in the second, and that gain is counted. One that runs out of steps may have up to 50 meV left. The size correction (after Kumagai and Oba) uses a static permittivity of 9 to 25 by axis, from our DFT code's perturbation theory with r²SCAN. That functional gives this crystal a direct gap of only 0.35 eV, so the permittivity is a rough one, from a coarse k-mesh that avoids the points of high symmetry.", "Only its likeliest places were calculated, so a lower one may have been missed. Only the nearest neighbours are listed, so longer bonds may be left out.", "The remaining notes are on the crystal's structure and ground state.", "r²SCAN+rVV10 puts Cu's and Ag's filled d levels too high, so such a compound's gap is typically 0.6 to 1.1 eV too narrow, and can close."], "caution": "Some of these results are doubtful; see the notes after them.", "structure": {"cell": {"a": 8.557, "b": 4.096, "c": 10.297, "beta": 109.94}, "sites": [["K", "2e", 0.2404, 0.25, 0.2254], ["Ag", "2e", 0.4261, 0.25, 0.8989], ["Hf", "2e", 0.8219, 0.25, 0.3454], ["Te", "2e", 0.4067, 0.25, 0.6268], ["Te", "2e", 0.7803, 0.25, 0.0597], ["Se", "2e", 0.9594, 0.25, 0.627]], "relaxed_in": "r²SCAN+rVV10", "starting_structure": "a calculated one from the Open Quantum Materials Database"}, "values": {"host_band_gap_eV": 0.62}, "ground_state": {"method": "r²SCAN+rVV10", "program": "our DFT code", "energy_above_hull_meV_per_atom": 0, "magnetic_order": "none"}, "notes_on_the_results": {"notes": ["VASP then ran HSE06 on three of the defect's structures and on the perfect cell, with the atoms held. Those are the states that were stable in r²SCAN or might become so, and the hybrid hasn't tested any other charge. The valence-band top is the perfect cell's highest level, moved by r²SCAN's step from its k-point to the true top, and the gap of 0.6 eV is HSE06's by our DFT code. These values leave out spin–orbit coupling, which narrows the ground state's gap by 0.04 eV.", "As the Fermi level rises through the gap, the defect's charge seems to go from +1 to −1. (+1/−1) isn't settled: at a charge of 0, its electron might trap itself in so polar a crystal, and no distortion that would trap it was calculated. Whatever that state's energy, the charges +1 and −1 cross 0.34 eV above the valence-band top and 0.28 eV below the conduction-band bottom, so the donor level is at least that deep. The charge of −1 may not be stable at all, since the state at a charge of 0 may lie lower.", "Counting from the valence-band top, the study from r²SCAN+rVV10's energies, in the same gap, has (+1/−1) at 0.26 eV.", "At a charge of +1, it has 1 Te at 1.80 Å. At a charge of −1, it has 1 Hf at 1.83 Å.", "These further numbers aren't settled. By HSE06's own states, at +1, 0 and −1, (+1/0) lies 0.19 eV inside the conduction band."]}, "run_times": {"this_property": ["Our DFT code, r²SCAN single point, 2 runs (12 atoms): 18 s (32 k-points) and 43 s (120 k-points) on 4 vCPUs (Intel Xeon).", "Our DFT code, r²SCAN single point with band energies, 2 runs (12 atoms, 72 k-points): 15 s (bands at 120 k-points) and 21 s (bands at 37 k-points) on 16 vCPUs.", "Our DFT code, r²SCAN single point with band energies (12 atoms, 70 k-points, bands at 4 k-points): 27 s on 4 vCPUs (Intel Xeon).", "Our DFT code, HSE06 single point with band energies, 2 runs (12 atoms, 48 k-points): 6.0 min (bands at 3 k-points) and 6.5 min (bands at 5 k-points) on 16 vCPUs (Intel Xeon).", "Our DFT code, HSE06 single point (12 atoms, 48 k-points): 2.9 min on 16 vCPUs (Intel Xeon).", "Our DFT code, r²SCAN DFPT permittivity and Born charges with their ground state (12 atoms, 30 k-points): 5.8 min on 16 vCPUs (Intel Xeon).", "Our DFT code, r²SCAN DFPT Γ-point phonons with their ground state (12 atoms, 30 k-points): 23 min on 16 vCPUs (Intel Xeon).", "pydefect, finite-size charge corrections, 13 runs: 2 to 3 s each on 4 vCPUs, summing to 33 s.", "Its runs, timed or not, include those on the perfect crystal, and the semilocal search for the defect's structures."]}}